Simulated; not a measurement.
{"title": "On α-AlF₃(01-12) at its fivefold site, one Al atom takes 2 hfac in exchange for the surface's halide", "sort": "ligand exchange", "process": "A model of a step in thermal atomic layer etching. Materials and reagents are varied systematically, so this pair needn't be a known or workable etch.", "surface": "α-AlF₃(01-12) at its fivefold site. The reacting atom is one of the top Al atoms, chosen for its low coordination. It starts with 5 F as neighbours, of which no F is terminal.", "notation": "Each energy is that of its equation's right side less the left, so it's negative where energy is released. What isn't in square brackets is a gas. hfac is hexafluoroacetylacetonate.", "series": [{"series": "On fluorides and fluorinated surfaces, a metal atom takes 2 hfac in exchange for the surface's halide", "what_changes": "the surface", "here": "α-AlF₃(01-12) at its fivefold site"}, {"series": "On surfaces of AlF₃, a metal atom takes 2 hfac in exchange for the surface's halide", "what_changes": "the face or the site", "here": "α-AlF₃(01-12) at its fivefold site"}, {"series": "On the fivefold site of the (01-12) face of a trifluoride of corner-sharing octahedra, a metal atom takes 2 hfac in exchange for the surface's halide", "what_changes": "the compound", "here": "AlF₃"}, {"series": "On α-AlF₃(01-12) at its fivefold site, one Al atom takes 2 of an anionic ligand in exchange for the surface's halide", "what_changes": "the ligand", "here": "hfac"}, {"series": "On α-AlF₃(01-12) at its fivefold site, one Al atom takes one hfac after another", "what_changes": "their number", "here": 2}], "method": {"slab": "The slab was cut from the crystal, at r²SCAN+rVV10's lattice, as a stoichiometric and nonpolar one whose ending the learned potential PET-MAD chose. Both its sides were relaxed in r²SCAN+rVV10 before its lowest atoms were held. For this record DFT relaxed all but the 56 held atoms of the slab's 192 (Al₄₈F₁₄₄), in a periodic cell of 13.87 by 13.87 Å at 88° (1.92 nm²) that is 30 Å high.", "dft": "Plane-wave PAW DFT in our DFT code, with a cutoff of 570 eV (around which the plane waves fade out), the Γ point alone, Gaussian smearing of 0.02 eV and a dipole correction. Each gas is one molecule in a box, at the same cutoff. Structures were converged on r²SCAN+rVV10's own forces, to 0.03 eV/Å unless a doubt says otherwise, by our optimiser, in which a learned potential only chooses the next point. Each energy is then a single point with a search for lower electronic states, magnetic ones included. The values in HSE06-D3(BJ), rev-vdW-DF2, RPBE and ωB97M-V are such single points on r²SCAN+rVV10's structures, and not those methods' own minima or saddles. RPBE has no dispersion term, so can put a state that dispersion binds, as it does a large adsorbed molecule, far too high.", "search": "Each changed surface was searched with the potential PET-MAD-S 1.6, learned from r²SCAN without spin, with D3(BJ) added, in 144 to 576 relaxations from random starts, short hot dynamics, ligands placed anew and hops of anions. Only forms in which every ligand is whole and bonded to the reacting atom, and no other metal atom has moved by over 1.6 Å, were counted. Those counts include a deeper search, from new starts and with more moves of anions, for the surface with 2 hfac on its Al atom and 2 F fewer and the surface without its Al atom and 3 F. The vacancy was also searched without the limit on moves. More starts were then made from these states' forms and their relatives' (with other ligands, or more or fewer, on this slab or a like one), and most were first relaxed and ranked with a second learned potential. Such a start led DFT to the given form of [the surface without its Al atom and 3 F, with its other metal atoms free to change sites]. This record's counts and times leave out that ranking, and the starts that weren't kept. Molecules' shapes and spins were searched with the learned potential OrbMol-v2. DFT relaxed the lowest one or few of each, and its own lowest is given. A lower form may exist.", "crystal": "The bulk crystal is AlF₃ in the space group R-3c, relaxed in r²SCAN+rVV10, with a 5×5×5 mesh of k-points."}, "known_errors": ["This sort missed our check against the temperatures at which chlorosilanes and TiCl₄ begin to etch fluoride powders, which tests only an order. Over 17 cases, the energy of an atom's whole removal from one flat face in r²SCAN+rVV10 put 28 of 38 like pairs (74%) in the measured order, where the mark was 75% and chance gives 50%. Those cases rest on seven slabs, and no other ligand or sort of surface was tested.", "A search with twice the effort and another seed led DFT to a form of one of the changed surfaces over 0.1 eV lower in 11 of 46 repeated cases (by up to 1.33 eV). Those repeats were made without any deeper search. On halides, slabs with 1.5 to 2.1 times the atoms changed 12 cases' energies by 0.076 eV on average (2.1% of their mean size), and by at most 0.22. VASP, on the same structures and where it found the same total moments, changed 26 cases' energies by 0.035 eV on average (1.3% of their mean size), and by at most 0.18. A finer k-mesh changed 24 cases' energies by 0.007 eV on average (0.2% of their mean size), and by at most 0.08.", "With two or more ligands on the atom, one search alone can miss a far lower form. ", "Molecules and crystals passed our check of the changes between like cases, against measured or tabulated enthalpies, which include the vibrations that these energies lack. r²SCAN+rVV10's mean errors, with their shares of the enthalpies' mean size, were 0.17 eV (5%) for 19 sublimations of halides, 0.10 eV (9%) for 13 gaseous dimers and adducts, 0.31 eV (33%) for 9 gas reactions that each exchange two to four F for Cl (half of it from InF₃ alone) and 0.33 eV (35%) for 4 reactions that form gaseous acetylacetonates. In the first two groups its values mostly lie above the enthalpies. On r²SCAN+rVV10's structures the four shares were 4, 8, 50 and 52% in HSE06-D3(BJ); 11, 10, 39 and 46% in rev-vdW-DF2; 43, 42, 41 and 53% in RPBE; 4, 5, 35 and 24% in ωB97M-V.", "Energies are electronic ones, extrapolated to no smearing, with no zero-point, thermal or entropy terms and no spin–orbit coupling. They hold for this slab and coverage, and the slab's size wasn't varied for this case.", "These are differences between minima. No barrier was calculated, nor any decomposition of the ligands, and each gas is the one written molecule, though some would condense or form larger ones."], "values": [{"quantity": "energy to take up the last ligand from its acid", "definition": "[the surface with 1 hfac on its Al atom and 1 F fewer] + Hhfac → [the surface with 2 hfac on its Al atom and 2 F fewer] + HF", "eV": {"r²SCAN+rVV10": 0.89, "HSE06-D3(BJ)": 1.32, "rev-vdW-DF2": 1.22, "RPBE": 3.0, "ωB97M-V": 0.84}, "agreement": "The 4 methods with dispersion agree on the sign, and span 0.48 eV, or 54% of r²SCAN+rVV10's value. RPBE, without dispersion, has the same sign as r²SCAN+rVV10."}, {"quantity": "energy for the atom to leave with its ligands", "definition": "[the surface with 2 hfac on its Al atom and 2 F fewer] → [the surface without its Al atom and 3 F] + AlF(hfac)₂", "eV": {"r²SCAN+rVV10": 4.99, "HSE06-D3(BJ)": 3.81, "rev-vdW-DF2": 3.57, "RPBE": -0.64, "ωB97M-V": 4.75}, "agreement": "The 4 methods with dispersion agree on the sign, and span 1.42 eV, or 28% of r²SCAN+rVV10's value. RPBE, without dispersion, has the opposite sign to r²SCAN+rVV10."}, {"quantity": "energy for the atom to leave as its plain halide", "definition": "[the starting surface] → [the surface without its Al atom and 3 F] + AlF₃", "eV": {"r²SCAN+rVV10": 5.7, "HSE06-D3(BJ)": 5.23, "rev-vdW-DF2": 4.76, "RPBE": 3.24, "ωB97M-V": 5.46}, "agreement": "The 4 methods with dispersion agree on the sign, and span 0.94 eV, or 16% of r²SCAN+rVV10's value. RPBE, without dispersion, has the same sign as r²SCAN+rVV10."}, {"quantity": "energy of the whole removal from this site", "definition": "[the starting surface] + 2 Hhfac → [the surface without its Al atom and 3 F] + AlF(hfac)₂ + 2 HF", "eV": {"r²SCAN+rVV10": 4.62, "HSE06-D3(BJ)": 4.19, "rev-vdW-DF2": 3.93, "RPBE": 2.77, "ωB97M-V": 4.38}, "agreement": "The 4 methods with dispersion agree on the sign, and span 0.69 eV, or 15% of r²SCAN+rVV10's value. RPBE, without dispersion, has the same sign as r²SCAN+rVV10."}, {"quantity": "energy of the vacancy's healing", "definition": "[the surface without its Al atom and 3 F] → [the surface without its Al atom and 3 F, with its other metal atoms free to change sites]", "eV": {"r²SCAN+rVV10": -0.71, "HSE06-D3(BJ)": -0.54, "rev-vdW-DF2": -0.72, "RPBE": -0.78, "ωB97M-V": -0.74}, "agreement": "The 4 methods with dispersion agree on the sign, and span 0.20 eV, or 28% of r²SCAN+rVV10's value. RPBE, without dispersion, has the same sign as r²SCAN+rVV10."}, {"quantity": "energy of the whole removal from the bulk crystal", "definition": "[one Al atom's share of the bulk crystal] + 2 Hhfac → AlF(hfac)₂ + 2 HF", "eV": {"r²SCAN+rVV10": 2.36, "HSE06-D3(BJ)": 2.1, "rev-vdW-DF2": 2.0, "RPBE": 1.35, "ωB97M-V": 2.17}, "agreement": "The 4 methods with dispersion agree on the sign, and span 0.36 eV, or 15% of r²SCAN+rVV10's value. RPBE, without dispersion, has the same sign as r²SCAN+rVV10."}], "notes": ["In the search for the surface with 2 hfac on its Al atom and 2 F fewer, the learned potential met a form 2.05 eV below its own lowest, in which a ligand was no longer bonded to the reacting atom, and which DFT didn't calculate. That form was passed over, so the state may be metastable.", "The energies of leaving and removal are to the vacancy at the atom's own site. Adding the energy of healing gives them once its neighbours have moved."], "states": {"about": "All of these are r²SCAN+rVV10's, unless a key names another method. An atom's number is its place in the cell, and a bonded neighbour is any atom within about 1.3 times the sum of the covalent radii. A slab's gap and edges are those of the whole thin slab at its k-points, surface states and underside included, so they aren't the material's own. Where a molecule has no bound empty level, its LUMO is a state of its box. The dipole is the whole cell's, and is positive where its positive end is on top. Numbers differ from state to state. Positions are those of the reacting atom, its ligands and their bonded neighbours, or of the atoms around a vacancy, with the vacuum along +z.", "each": [{"state": "the starting surface", "formula": "Al₄₈F₁₄₄", "bonded_neighbours_Å": {"Al16": "F102 1.73, F103 1.75, F101 1.76, F100 1.76, F104 1.76"}, "bonds_that_tie_it_to_the_surface_Å": {"Al16": [1.73, 1.75, 1.76, 1.76, 1.76]}, "bader_charges_e": {"Al16": 2.66}, "gap_eV": {"r²SCAN+rVV10": 6.76, "HSE06-D3(BJ)": 8.2}, "band_edges_from_the_vacuum_eV": {"r²SCAN+rVV10": {"highest_filled": -10.18, "lowest_empty": -3.42}, "HSE06-D3(BJ)": {"highest_filled": -11.37, "lowest_empty": -3.17}}, "dipole_e_Å": 0.0, "positions_Å": "Al16 10.92 3.88 14.53; F100 12.66 4.09 14.42; F101 10.80 5.52 15.13; F102 10.51 4.20 12.88; F103 9.29 3.56 15.10; F104 11.20 2.14 14.41"}, {"state": "the surface with 1 hfac on its Al atom and 1 F fewer", "formula": "Al₄₈C₅HO₂F₁₄₉", "other_starts_relaxed_by_dft_lie_higher_by_eV": [0.01, 0.24], "bonded_neighbours_Å": {"Al16": "F104 1.79, F103 1.79, F101 1.79, F102 1.82, F100 1.83, O204 1.86"}, "bonds_that_tie_it_to_the_surface_Å": {"Al16": [1.79, 1.79, 1.79, 1.82, 1.83]}, "ligands'_bonds_to_metal_atoms_Å": ["hfac: O192–Al45 1.80, F195–Al44 2.05, O204–Al16 1.86"], "rise_from_its_starting_place_Å": 0.19, "bader_charges_e": {"Al16": 2.66, "O192": -1.34, "O204": -1.31, "sum over the ligands": -0.85}, "gap_eV": {"r²SCAN+rVV10": 3.33, "HSE06-D3(BJ)": 4.19}, "dipole_e_Å": 0.96}, {"state": "the surface with 2 hfac on its Al atom and 2 F fewer", "formula": "Al₄₈C₁₀H₂O₄F₁₅₄", "other_starts_relaxed_by_dft_lie_higher_by_eV": [0.0], "bonded_neighbours_Å": {"Al16": "F100 1.76, F102 1.81, F99 1.81, F101 1.83, O205 1.85, O191 2.04"}, "bonds_that_tie_it_to_the_surface_Å": {"Al16": [1.76, 1.81, 1.81, 1.83]}, "ligands'_bonds_to_metal_atoms_Å": ["hfac: O191–Al16 2.04, O191–Al36 1.96, O203–Al31 1.83", "hfac: O205–Al16 1.85, F215–Al47 2.09, O217–Al18 1.84"], "rise_from_its_starting_place_Å": 0.3, "bader_charges_e": {"Al16": 2.66, "O191": -1.39, "O203": -1.31, "O205": -1.34, "O217": -1.32, "sum over the ligands": -1.77}, "gap_eV": {"r²SCAN+rVV10": 3.07, "HSE06-D3(BJ)": 3.93}, "band_edges_from_the_vacuum_eV": {"r²SCAN+rVV10": {"highest_filled": -8.06, "lowest_empty": -4.99}, "HSE06-D3(BJ)": {"highest_filled": -8.6, "lowest_empty": -4.67}}, "dipole_e_Å": 1.25, "positions_Å": "Al16 10.92 3.92 14.83; Al18 10.83 0.41 14.89; Al31 7.67 7.32 14.65; Al36 7.30 3.92 14.76; Al47 14.29 0.35 14.62; F99 12.66 4.09 14.38; F100 10.73 5.66 15.04; F101 10.47 4.12 13.07; F102 10.97 2.15 14.45; O191 9.05 3.80 15.64; C192 8.93 3.98 16.97; C193 8.70 2.73 17.85; F194 8.52 1.62 17.14; F195 9.75 2.53 18.67; F196 7.63 2.90 18.62; C197 8.99 5.13 17.70; C198 8.73 6.48 17.37; C199 8.92 7.49 18.53; F200 10.09 7.31 19.14; F201 7.94 7.26 19.43; F202 8.81 8.74 18.11; O203 8.20 6.91 16.35; H204 9.08 4.96 18.77; O205 11.44 3.73 16.59; C206 12.20 3.50 17.55; C207 12.52 4.69 18.47; F208 11.57 4.70 19.44; F209 12.45 5.85 17.83; F210 13.70 4.58 19.08; C211 12.67 2.23 17.92; C212 12.20 1.08 17.34; C213 13.06 -0.17 17.58; F214 13.63 -0.23 18.76; F215 14.19 -0.09 16.67; F216 12.40 -1.26 17.33; O217 11.15 0.92 16.63; H218 13.49 2.17 18.63"}, {"state": "Hhfac", "formula": "C₅H₂O₂F₆", "bonded_neighbours_Å": {"H1": "O14 1.01"}, "bader_charges_e": {"H1": 0.65, "O14": -1.16}}, {"state": "HF", "formula": "HF", "bonded_neighbours_Å": {"H1": "F2 0.92"}, "bader_charges_e": {"H1": 0.72, "F2": -0.72}}, {"state": "the surface without its Al atom and 3 F", "formula": "Al₄₇F₁₄₁", "other_starts_relaxed_by_dft_lie_higher_by_eV": [0.11, 0.18, 0.31], "bonded_neighbours_Å": {"F100": "Al14 1.70", "F101": "Al17 1.64", "Al35": "F176 1.64, F146 1.74, F91 1.78, F103 1.85, F141 1.87", "Al15": "F174 1.64, F98 1.77, F97 1.80, F99 1.82, F137 1.84", "Al17": "F101 1.64, F60 1.76, F114 1.81, F64 1.83, F102 1.83", "Al44": "F179 1.64, F171 1.72, F166 1.77, F167 1.85, F172 1.88", "F99": "Al43 1.78, Al15 1.82", "Al43": "F170 1.73, F168 1.75, F172 1.76, F169 1.77, F99 1.78"}, "gap_eV": {"r²SCAN+rVV10": 6.02, "HSE06-D3(BJ)": 7.42}, "dipole_e_Å": 0.46, "positions_Å": "Al15 11.12 7.30 14.75; Al17 10.87 0.34 14.80; Al35 7.53 3.87 14.70; Al43 14.56 7.33 14.50; Al44 14.53 3.80 14.86; F99 12.89 7.02 15.03; F100 10.51 4.28 12.85; F101 11.01 1.89 15.33"}, {"state": "AlF(hfac)₂", "formula": "AlC₁₀H₂O₄F₁₃", "bonded_neighbours_Å": {"Al1": "F2 1.65, O29 1.83, O3 1.83, O17 1.89, O15 1.89"}, "bader_charges_e": {"Al1": 2.61, "F2": -0.87, "O3": -1.32, "O15": -1.28, "O17": -1.28, "O29": -1.32}, "homo_lumo_gap_eV": {"r²SCAN+rVV10": 3.45, "HSE06-D3(BJ)": 4.32}, "positions_Å": "Al1 11.35 9.92 8.15; F2 12.00 9.76 6.64; O3 10.23 11.32 8.51; C4 8.98 11.44 8.32; C5 8.45 12.84 8.65; F6 8.69 13.12 9.94; F7 9.07 13.75 7.91; F8 7.14 12.94 8.43; C9 8.12 10.45 7.88; C10 8.64 9.18 7.64; C11 7.70 8.03 7.22; F12 6.45 8.46 7.03; F13 8.14 7.48 6.09; F14 7.68 7.09 8.17; O15 9.84 8.84 7.77; H16 7.07 10.66 7.75; O17 12.74 11.03 8.80; C18 13.62 10.76 9.65; C19 14.66 11.88 9.84; F20 15.24 12.18 8.68; F21 15.62 11.53 10.71; F22 14.05 12.97 10.31; C23 13.72 9.58 10.40; C24 12.73 8.63 10.24; C25 12.75 7.35 11.08; F26 13.80 7.31 11.91; F27 11.64 7.28 11.82; F28 12.80 6.27 10.29; O29 11.75 8.68 9.43; H30 14.51 9.44 11.11"}, {"state": "AlF₃", "formula": "AlF₃", "bonded_neighbours_Å": {"Al1": "F4 1.63, F3 1.63, F2 1.63"}, "bader_charges_e": {"Al1": 2.6, "F4": -0.87}}, {"state": "the surface without its Al atom and 3 F, with its other metal atoms free to change sites", "formula": "Al₄₇F₁₄₁", "other_starts_relaxed_by_dft_lie_higher_by_eV": [0.34, 0.46, 0.76, 0.89], "bonded_neighbours_Å": {"Al44": "F101 1.77, F100 1.78, F99 1.81, F91 1.90, F102 1.93, F142 1.97", "F102": "Al17 1.89, Al44 1.93", "F99": "Al44 1.81, Al15 1.90", "F100": "Al44 1.78, Al14 1.80", "F101": "Al44 1.77, Al35 1.84", "Al35": "F177 1.63, F175 1.81, F104 1.82, F178 1.83, F101 1.84", "Al16": "F136 1.76, F149 1.78, F105 1.80, F178 1.82, F104 1.82, F103 1.83", "Al33": "F171 1.63, F148 1.77, F147 1.80, F172 1.81, F166 1.89"}, "gap_eV": {"r²SCAN+rVV10": 6.68, "HSE06-D3(BJ)": 8.1}, "dipole_e_Å": 0.27}]}, "run_times": ["r²SCAN+rVV10 relaxation in our DFT code, with the learned potential PET-MAD choosing the steps, 15 runs (188 to 218 atoms): 57 to 247 s each on 16 vCPUs (AMD EPYC, AMD EPYC 9755, Intel Xeon 6975P-C).", "r²SCAN+rVV10 single point in our DFT code, with a search for lower electronic states, 15 runs (188 to 218 atoms): 75 to 232 s each on 16 vCPUs (AMD EPYC, AMD EPYC 9755, Intel Xeon 6975P-C).", "search for low forms with the learned potential PET-MAD and D3(BJ), 5 runs (188 to 218 atoms): 2,826 to 7,490 s each on 16 vCPUs (AMD EPYC, Intel Xeon).", "search for low forms with the learned potential PET-MAD and D3(BJ), 3 runs (188 to 192 atoms): 2,976 to 3,801 s each on 32 vCPUs (AMD EPYC).", "rev-vdW-DF2 single point in our DFT code, with a search for lower electronic states, 5 runs (188 to 218 atoms): 57 to 162 s each on 16 vCPUs (AMD EPYC, AMD EPYC 9755).", "RPBE single point in our DFT code, with a search for lower electronic states, 5 runs (188 to 218 atoms): 40 to 109 s each on 16 vCPUs (AMD EPYC, AMD EPYC 9755).", "HSE06-D3(BJ) single point in our DFT code, with a search for lower electronic states, 3 runs (188 to 218 atoms): 16 to 29 s each on one H200.", "ωB97M-V single point in our DFT code, with a search for lower electronic states, 3 runs (188 to 218 atoms): 45 to 55 s each on one H200.", "HSE06-D3(BJ) single point in our DFT code, with a search for lower electronic states, 2 runs (188 to 205 atoms): 25 to 29 s each on one H100.", "ωB97M-V single point in our DFT code, with a search for lower electronic states, 2 runs (188 to 205 atoms): 46 to 69 s each on one H100.", "search for a molecule's low forms with the learned potential OrbMol-v2, 4 runs (2 to 30 atoms): 16 to 238 s each on 8 vCPUs (AMD EPYC).", "r²SCAN+rVV10 relaxation of a molecule in our DFT code, with the learned potential OrbMol-v2 choosing the steps, 4 runs (2 to 30 atoms): 12 to 60 s each on 16 vCPUs (AMD EPYC).", "r²SCAN+rVV10 single point of a molecule in our DFT code, with a search for lower electronic states, 2 runs (15 to 30 atoms): 29 to 62 s each on 16 vCPUs (AMD EPYC).", "rev-vdW-DF2 single point of a molecule in our DFT code, with a search for lower electronic states, 2 runs (15 to 30 atoms): 20 to 34 s each on 16 vCPUs (AMD EPYC).", "RPBE single point of a molecule in our DFT code, with a search for lower electronic states, 2 runs (15 to 30 atoms): 13 to 21 s each on 16 vCPUs (AMD EPYC).", "HSE06-D3(BJ) single point of a molecule in our DFT code, with a search for lower electronic states (15 atoms): 19 s on one H200.", "ωB97M-V single point of a molecule in our DFT code, with a search for lower electronic states, 2 runs (15 to 30 atoms): 22 to 29 s each on one H200.", "r²SCAN+rVV10 single point of a molecule in our DFT code, with a search for lower electronic states, 2 runs (2 to 4 atoms): 29 to 32 s each on 8 vCPUs (AMD EPYC).", "rev-vdW-DF2 single point of a molecule in our DFT code, with a search for lower electronic states, 2 runs (2 to 4 atoms): 18 s each on 8 vCPUs (AMD EPYC).", "RPBE single point of a molecule in our DFT code, with a search for lower electronic states, 2 runs (2 to 4 atoms): 9 to 10 s each on 8 vCPUs (AMD EPYC).", "HSE06-D3(BJ) single point of a molecule in our DFT code, with a search for lower electronic states, 2 runs (2 to 4 atoms): 19 to 20 s each on 8 vCPUs (AMD EPYC).", "ωB97M-V single point of a molecule in our DFT code, with a search for lower electronic states, 2 runs (2 to 4 atoms): 63 to 66 s each on 8 vCPUs (AMD EPYC).", "HSE06-D3(BJ) single point of a molecule in our DFT code, with a search for lower electronic states (30 atoms): 20 s on one H100.", "r²SCAN+rVV10 single point of the bulk crystal in our DFT code, with a search for lower electronic states (8 atoms): 4 s on 16 vCPUs (AMD EPYC).", "rev-vdW-DF2 single point of the bulk crystal in our DFT code, with a search for lower electronic states (8 atoms): 4 s on 16 vCPUs (AMD EPYC).", "RPBE single point of the bulk crystal in our DFT code, with a search for lower electronic states (8 atoms): 3 s on 16 vCPUs (AMD EPYC).", "HSE06-D3(BJ) single point of the bulk crystal in our DFT code, with a search for lower electronic states (8 atoms): 42 s on 16 vCPUs (AMD EPYC).", "ωB97M-V single point of the bulk crystal in our DFT code, with a search for lower electronic states (8 atoms): 23 s on one H200."]}